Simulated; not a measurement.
{"formula": "MgHg2Se2S", "space_group": "Cmc2_1", "property": "effective masses", "method": {"name": "r²SCAN+rVV10 without spin–orbit coupling or phonons, as the bare bands' conductivity masses, averaged over each edge's carriers at 300 K", "program": "The DFT code and BoltzTraP2 26.3.1", "known_error": "In our tests against HSE06 with spin–orbit coupling, r²SCAN's mean masses were 8% off for the electrons of 12 semiconductors and 13% off for the holes of nine, which were mostly too light."}, "notes": ["A carrier's mass is the harmonic mean over directions.", "The distance to the next band is the least at one k-point, among the states within 0.1 eV of the edge.", "Spin–orbit coupling on its heavy atoms can change the masses markedly.", "The remaining notes are on the crystal's structure and ground state.", "Without spin–orbit coupling, a narrow gap in r²SCAN+rVV10 of a compound of Sb, Te, Hg or Tl can be too wide as well as too narrow."], "values": {"electron_mass_mₑ": 0.11, "electron_masses_by_direction_mₑ": {"along a": 0.11, "along b": 0.11, "along c": 0.12}, "electron_density_of_states_mass_mₑ": 0.11, "effective_density_of_conduction_states_at_300_K_per_cm3": 8.6e+17, "conduction_bottom_at": "Γ", "distance_to_the_next_conduction_band_eV": 1.22, "hole_mass_mₑ": 0.85, "hole_masses_by_direction_mₑ": {"along a": 0.52, "along b": 1.0, "along c": 1.7}, "hole_density_of_states_mass_mₑ": 1.1, "effective_density_of_valence_states_at_300_K_per_cm3": 2.7e+19, "valence_top_at": "Γ", "distance_to_the_next_valence_band_eV": 0.0}, "structure": {"cell": {"a": 12.689, "b": 7.304, "c": 6.915}, "sites": [["Mg", "4a", 0, 0.1529, 0], ["Hg", "8b", 0.1619, 0.3232, 0.4789], ["Se", "8b", 0.1591, 0.3288, 0.8652], ["S", "4a", 0, 0.1498, 0.3524]], "relaxed_in": "r²SCAN+rVV10", "starting_structure": "a calculated one from the Alexandria database"}, "ground_state": {"method": "r²SCAN+rVV10", "program": "dft", "energy_above_hull_meV_per_atom": 85, "magnetic_order": "none"}, "run_times": {"this_property": ["r²SCAN+rVV10 single point with band energies, 6 runs (12 atoms, 72 k-points): from 11 s (bands at 39 k-points) to 49 s (bands at 320 k-points) on 16 vCPUs (AMD EPYC), summing to 2.8 min.", "BoltzTraP2, band interpolation and Boltzmann transport (12 atoms, 5 bands, 355 irreducible k-points): 18 s on 4 vCPUs (Intel Xeon).", "Together these used 46 vCPU-minutes."]}}